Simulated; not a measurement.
{"formula": "Ba3Bi2RuO9", "space_group": "P-3c1", "property": "phonon spectrum", "method": {"name": "harmonic phonons by finite displacements in r²SCAN", "program": "Our DFT code for the forces and phonopy 4.13 for the interpolation, with our own scripts for the force constants and sums", "known_error": "In our tests of r²SCAN, 11 of 136 crystals with a measured structure had an imaginary mode, and in 7 crystals whose lowest mode was at 20i to 73i cm⁻¹, VASP's lay within 9 cm⁻¹ of it."}, "notes": ["The force constants are from frozen waves at 6 distinct wavevectors, on a superlattice that is at least 12 Å across.", "Its magnetic state has less symmetry than its space group, as has any distortion that comes with it, which can split modes, and where it makes two kinds of one named point, the softer is listed.", "The electrons are smeared by 0.15 eV, which weakens any anomaly that comes from the Fermi surface.", "The zone's boundary is listed only where a wave doubles the cell.", "The k-points can move a metal's low modes far: in our tests a denser mesh raised one by half in one metal, and made a large imaginary one real in another.", "The dispersion's lines are in the reciprocal axes of the conventional cell, and run from Γ up to the wave that doubles the primitive cell. A point with * is interpolated, which is least sure for the lowest branches, and can make a real mode imaginary. The moments make some equivalent directions unlike. Each line is only one of those, and its indices don't say which.", "A negative frequency is an imaginary one.", "The vibrations are calculated without spin–orbit coupling, which can shift them with such heavy atoms.", "The remaining notes are on the crystal's structure and ground state.", "A non-collinear magnetic order, of which none was calculated, may be lower.", "Without a U, r²SCAN can turn an insulating oxide or halide with moments into a metal.", "The magnetic orders were compared without spin–orbit coupling, which is strong on Ru, and can change which is lowest.", "r²SCAN can give a metal moments that are too large, or that the real one lacks, and can choose the wrong order."], "caution": "Some of these results are doubtful; see the notes after them.", "values": {"has_imaginary_modes": true, "most_imaginary_frequency_cm-1": -72, "most_imaginary_at": "M", "highest_frequency_cm-1": 624, "optical_frequencies_at_gamma_cm-1": [-34, 14, 18, 48, 48, 64, 64, 65, 66, 69, 76, 76, 80, 80, 81, 89, 98, 106, 109, 109, 111, 112, 112, 112, 118, 118, 122, 122, 125, 129, 130, 131, 138, 140, 148, 148, 152, 152, 153, 154, 162, 162, 169, 185, 192, 197, 198, 214, 216, 225, 242, 248, 262, 263, 263, 265, 266, 272, 306, 311, 313, 318, 318, 320, 325, 326, 330, 331, 331, 336, 378, 383, 384, 384, 416, 417, 418, 418, 442, 443, 471, 504, 504, 513, 513, 607, 613], "frequencies_at_zone_boundary_cm-1": {"M": [-72, -60, 38, 39, 50, 58, 60, 62, 63, 63, 65, 69, 71, 73, 75, 79, 83, 84, 85, 87, 88, 90, 93, 95, 95, 96, 97, 114, 115, 120, 122, 124, 127, 127, 132, 142, 145, 148, 150, 152, 154, 156, 178, 181, 197, 201, 204, 205, 212, 226, 231, 234, 235, 237, 239, 247, 257, 259, 270, 270, 281, 295, 297, 306, 319, 319, 321, 327, 336, 349, 350, 353, 354, 363, 366, 370, 381, 383, 392, 416, 418, 442, 442, 449, 485, 507, 508, 515, 623, 624], "L": [-42, -28, 42, 43, 52, 53, 61, 61, 64, 64, 69, 70, 72, 73, 77, 77, 81, 81, 85, 85, 87, 89, 93, 93, 100, 100, 104, 104, 114, 115, 120, 120, 125, 126, 143, 143, 145, 145, 149, 150, 154, 154, 179, 180, 200, 201, 206, 208, 214, 214, 230, 230, 238, 239, 242, 243, 256, 256, 268, 269, 296, 298, 301, 306, 315, 316, 321, 322, 327, 328, 358, 359, 359, 359, 366, 366, 391, 391, 396, 396, 440, 440, 454, 454, 488, 488, 511, 511, 623, 624], "A": [26, 26, 27, 27, 49, 49, 50, 50, 51, 51, 70, 70, 73, 73, 73, 73, 84, 84, 97, 97, 110, 110, 111, 111, 112, 112, 113, 113, 113, 113, 128, 128, 129, 129, 142, 142, 143, 143, 153, 153, 157, 157, 158, 158, 168, 168, 190, 190, 204, 204, 207, 207, 245, 245, 255, 255, 264, 264, 265, 265, 310, 310, 313, 313, 315, 315, 320, 320, 329, 329, 330, 330, 354, 354, 394, 394, 394, 394, 432, 432, 436, 436, 437, 437, 508, 508, 509, 509, 611, 611]}, "dispersion_cm-1": {"(ζ, 0, 0)": {"ζ = 0": [-34, 0, 0, 0, 14, 18, 48, 48, 64, 64, 65, 66, 69, 76, 76, 80, 80, 81, 89, 98, 106, 109, 109, 111, 111, 112, 112, 118, 118, 122, 122, 125, 129, 130, 131, 138, 140, 148, 148, 152, 152, 153, 154, 162, 162, 169, 185, 192, 197, 198, 214, 216, 225, 242, 248, 262, 263, 263, 265, 266, 272, 306, 311, 313, 318, 318, 320, 325, 326, 330, 331, 331, 336, 378, 383, 383, 384, 416, 417, 418, 418, 442, 443, 471, 504, 504, 513, 513, 607, 613], "ζ = 1/4*": [30, 34, 42, 45, 46, 54, 57, 58, 63, 66, 67, 71, 74, 77, 81, 82, 83, 85, 89, 90, 92, 97, 98, 100, 102, 103, 107, 108, 112, 112, 118, 125, 126, 129, 138, 141, 143, 148, 152, 152, 154, 164, 167, 172, 182, 185, 197, 198, 202, 212, 216, 218, 237, 243, 252, 255, 259, 262, 268, 272, 284, 299, 309, 310, 312, 315, 325, 326, 331, 332, 342, 350, 352, 355, 359, 371, 385, 390, 400, 421, 427, 447, 448, 459, 488, 506, 507, 508, 619, 620], "ζ = 1/2": [-72, -60, 38, 39, 50, 58, 60, 62, 63, 63, 65, 69, 71, 73, 75, 79, 83, 84, 85, 87, 88, 90, 93, 95, 95, 96, 97, 114, 115, 120, 122, 124, 127, 127, 132, 142, 145, 148, 150, 152, 154, 156, 178, 181, 197, 201, 204, 205, 212, 226, 231, 234, 235, 237, 239, 247, 257, 259, 270, 270, 281, 295, 297, 306, 319, 319, 321, 327, 336, 349, 350, 353, 354, 363, 366, 370, 381, 383, 392, 416, 418, 442, 442, 449, 485, 507, 508, 515, 623, 624]}, "(ζ, ζ, 0)": {"ζ = 0": [-34, 0, 0, 0, 14, 18, 48, 48, 64, 64, 65, 66, 69, 76, 76, 80, 80, 81, 89, 98, 106, 109, 109, 111, 111, 112, 112, 118, 118, 122, 122, 125, 129, 130, 131, 138, 140, 148, 148, 152, 152, 153, 154, 162, 162, 169, 185, 192, 197, 198, 214, 216, 225, 242, 248, 262, 263, 263, 265, 266, 272, 306, 311, 313, 318, 318, 320, 325, 326, 330, 331, 331, 336, 378, 383, 383, 384, 416, 417, 418, 418, 442, 443, 471, 504, 504, 513, 513, 607, 613], "ζ = 1/3*": [-16, -15, 38, 39, 41, 54, 59, 61, 66, 67, 67, 72, 73, 73, 77, 77, 78, 78, 90, 90, 93, 97, 97, 104, 104, 106, 107, 108, 114, 116, 116, 119, 120, 125, 131, 143, 144, 144, 150, 152, 152, 161, 178, 190, 196, 197, 202, 204, 217, 219, 227, 228, 239, 240, 250, 250, 252, 260, 267, 270, 294, 299, 300, 305, 315, 316, 316, 324, 324, 337, 337, 353, 353, 354, 356, 373, 373, 393, 393, 413, 414, 436, 458, 481, 481, 500, 500, 524, 622, 624], "ζ = 1/2": [-72, -60, 38, 39, 50, 58, 60, 62, 63, 63, 65, 69, 71, 73, 75, 79, 83, 84, 85, 87, 88, 90, 93, 95, 95, 96, 97, 114, 115, 120, 122, 124, 127, 127, 132, 142, 145, 148, 150, 152, 154, 156, 178, 181, 197, 201, 204, 205, 212, 226, 231, 234, 235, 237, 239, 247, 257, 259, 270, 270, 281, 295, 297, 306, 319, 319, 321, 327, 336, 349, 350, 353, 354, 363, 366, 370, 381, 383, 392, 416, 418, 442, 442, 449, 485, 507, 508, 515, 623, 624]}, "(0, 0, ζ)": {"ζ = 0": [-34, 0, 0, 0, 14, 18, 48, 48, 64, 64, 65, 66, 69, 76, 76, 80, 80, 81, 89, 98, 106, 109, 109, 111, 111, 112, 112, 118, 118, 122, 122, 125, 129, 130, 131, 138, 140, 148, 148, 152, 152, 153, 154, 162, 162, 169, 185, 192, 197, 198, 214, 216, 225, 242, 248, 262, 263, 263, 265, 266, 272, 306, 311, 313, 318, 318, 320, 325, 326, 330, 331, 331, 336, 378, 383, 383, 384, 416, 417, 418, 418, 442, 443, 471, 504, 504, 513, 513, 607, 613], "ζ = 1/4*": [8, 10, 27, 29, 31, 43, 43, 57, 61, 62, 68, 68, 69, 74, 78, 78, 79, 86, 92, 96, 100, 109, 110, 111, 111, 111, 112, 117, 117, 121, 124, 125, 130, 131, 139, 141, 142, 146, 146, 154, 154, 157, 160, 160, 161, 168, 188, 191, 199, 200, 211, 214, 235, 244, 249, 260, 264, 264, 265, 266, 286, 307, 312, 313, 316, 317, 318, 327, 327, 329, 330, 331, 339, 373, 386, 386, 399, 404, 405, 428, 429, 441, 442, 461, 505, 505, 512, 512, 608, 612], "ζ = 1/2": [26, 26, 27, 27, 49, 49, 50, 50, 51, 51, 70, 70, 73, 73, 73, 73, 84, 84, 97, 97, 110, 110, 111, 111, 112, 112, 113, 113, 113, 113, 128, 128, 129, 129, 142, 142, 143, 143, 153, 153, 157, 157, 158, 158, 168, 168, 190, 190, 204, 204, 207, 207, 245, 245, 255, 255, 264, 264, 265, 265, 310, 310, 313, 313, 315, 315, 320, 320, 329, 329, 330, 330, 354, 354, 394, 394, 394, 394, 432, 432, 436, 436, 437, 437, 508, 508, 509, 509, 611, 611]}}, "density_of_states": {"bin_width_cm-1": 40, "percent_of_modes": [2, 15, 16, 13, 5, 8, 8, 7, 9, 6, 3, 3, 4, 0, 0, 2], "percent_imaginary": 0.8}, "mean_frequency_cm-1": null, "zero_point_energy_meV_per_atom": null, "vibrational_entropy_J_per_K_mol_atoms": null, "isochoric_heat_capacity_J_per_K_mol_atoms": null}, "structure": {"cell": {"a": 6.08, "c": 14.704}, "sites": [["Ba", "2a", 0, 0, 0.25], ["Ba", "4d", "1/3", "2/3", 0.0805], ["Bi", "4d", "1/3", "2/3", 0.3362], ["Ru", "2b", 0, 0, 0], ["O", "6f", 0.4565, 0, 0.25], ["O", "12g", 0.1011, 0.303, 0.9237]], "relaxed_in": "r²SCAN", "starting_structure": "a calculated one from the Open Quantum Materials Database"}, "ground_state": {"method": "r²SCAN", "program": "our DFT code", "energy_above_hull_meV_per_atom": 20, "magnetic_order": "antiferromagnetic"}, "notes_on_the_results": {"notes": ["The imaginary modes weren't calculated again with more k-points, although too few can make one where the bands are steep.", "There are imaginary modes at 5 of the 6 wavevectors that were calculated. The lowest calculated mode is 72i cm⁻¹ at M. It has 69% of its kinetic energy on O, 12% on Bi and 12% on Ru. O moves furthest. So in r²SCAN the crystal would distort at 0 K, but that functional can invent such a mode in a magnetic metal. In our test it gave a stable ferromagnet (hcp Co) a mode of about 250i cm⁻¹ in two codes, where PBEsol has a real one at 266 cm⁻¹.", "The sums over the modes don't count as values, since they need every mode to be real. With every imaginary mode, which is 0.8% of all, taken as a real one of the same size, the sums over the zone give a mean frequency of 221 cm⁻¹, a zero-point energy of 41.2 meV per atom, and at 298 K an entropy of 31.1 and a heat capacity of 22.1 J/(K·mol of atoms). The lowest gap in the spectrum runs from 524 to 607 cm⁻¹.", "It's calculated as a metal, without LO–TO splitting, so if the real crystal has a gap, the top of each band of modes may be too low.", "The forces are those of its calculated antiferromagnetic order at 0 K.", "The remaining notes are on the crystal's structure and ground state.", "Another structure of this formula, one from the Materials Project in space group P-1, lies 18 meV per atom below the crystal."]}, "run_times": {"this_property": ["Our DFT code, r²SCAN single point, 215 runs (spin-polarised): from 57 s (60 atoms, 36 k-points) to 10 min (120 atoms, 18 k-points) on 16 vCPUs, summing to 16 h.", "phonopy, phonon spectrum and thermal properties from given force constants (30 atoms): 4 s on 4 vCPUs (AMD EPYC).", "phonopy, phonon density of states from given force constants (30 atoms): 2 s on 4 vCPUs (AMD EPYC).", "phonopy, phonon dispersion from given force constants (30 atoms): 2 s on 4 vCPUs (AMD EPYC).", "Together these used 254 vCPU-hours."]}}